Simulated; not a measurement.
{"formula": "ZnSnP2", "space_group": "I-42d", "property": "effective masses", "method": {"name": "r²SCAN without spin–orbit coupling or phonons, as the bare bands' conductivity masses, averaged over each edge's carriers at 300 K", "program": "The DFT code and BoltzTraP2 26.3.1", "known_error": "In our tests against HSE06 with spin–orbit coupling, r²SCAN's mean masses were 8% off for the electrons of 12 semiconductors and 13% off for the holes of nine, which were mostly too light."}, "notes": ["A carrier's mass is the harmonic mean over directions.", "The distance to the next band is the least at one k-point, among the states within 0.1 eV of the edge.", "Spin–orbit coupling on its heavy atoms can change the masses markedly.", "Spin–orbit coupling splits a degenerate valence top, and can make the holes' density-of-states mass lighter.", "The remaining notes are on the crystal's structure and ground state.", "The gap in r²SCAN is typically 20 to 30% too narrow, by our tests."], "structure": {"cell": {"a": 5.651, "c": 11.324}, "sites": [["Zn", "4a", 0, 0, 0], ["Sn", "4b", 0, 0, 0.5], ["P", "8d", 0.2283, 0.25, 0.125]], "relaxed_in": "r²SCAN", "starting_structure": "a calculated one from the Materials Project"}, "values": {"electron_mass_mₑ": 0.11, "electron_masses_by_direction_mₑ": {"in the ab plane": 0.11, "along c": 0.12}, "electron_density_of_states_mass_mₑ": 0.1, "effective_density_of_conduction_states_at_300_K_per_cm3": 8.4e+17, "conduction_bottom_at": "Γ", "distance_to_the_next_conduction_band_eV": 0.32, "hole_mass_mₑ": 0.41, "hole_masses_by_direction_mₑ": {"in the ab plane": 0.41, "along c": 0.42}, "hole_density_of_states_mass_mₑ": 1.3, "effective_density_of_valence_states_at_300_K_per_cm3": 3.8e+19, "valence_top_at": "Γ", "distance_to_the_next_valence_band_eV": 0.0}, "ground_state": {"method": "r²SCAN", "program": "dft", "energy_above_hull_meV_per_atom": 0, "magnetic_order": "none"}, "notes_on_the_results": {"notes": ["Two bands meet at the valence top."]}, "run_times": {"this_property": ["r²SCAN single point with band energies (8 atoms, 75 k-points, bands at 38 k-points): 8 s on 4 vCPUs (AMD EPYC).", "r²SCAN single point with band energies, 5 runs (8 atoms, 75 k-points): from 8 s (bands at 169 k-points) to 14 s (bands at 320 k-points) on 16 vCPUs (AMD EPYC), summing to 53 s.", "BoltzTraP2, band interpolation and Boltzmann transport (8 atoms, 7 bands, 677 irreducible k-points): 16 s on 4 vCPUs (AMD EPYC).", "Together these used 16 vCPU-minutes."]}}